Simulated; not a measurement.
{"formula": "Pa2CI2", "space_group": "P-3m1", "property": "band gap", "method": {"name": "HSE06, without phonons or spin–orbit coupling", "program": "dft", "known_error": "In our tests HSE06 closed several narrow gaps, of up to 0.3 eV, and an optical one of 0.75 eV. A zero can also be false where the real crystal has a lower symmetry."}, "notes": ["The calculation keeps the crystal's symmetry, so it could miss a gap that needs orbitals or charges to order, or atoms to pair.", "The remaining notes are on the crystal's structure and ground state.", "Few compounds of Pa have been made, so a missing competing phase is likelier than usual.", "DFT can miss strong correlation in the 5f bands of protactinium, so the real states at the Fermi level may be quite different."], "structure": {"cell": {"a": 3.755, "c": 10.697}, "sites": [["Pa", "2d", "1/3", "2/3", 0.1224], ["C", "1a", 0, 0, 0], ["I", "2d", "1/3", "2/3", 0.6634]], "relaxed_in": "r²SCAN+rVV10", "starting_structure": "a guess, made by putting other elements into another crystal's structure, and relaxing or resizing it with learned potentials"}, "values": {"band_gap_eV": 0.0, "band_gap_with_spin_orbit_eV": null}, "ground_state": {"method": "r²SCAN+rVV10", "program": "dft", "energy_above_hull_meV_per_atom": 39, "band_gap_eV": 0.0, "band_gap_with_spin_orbit_eV": 0.0, "magnetic_order": "none"}, "notes_on_the_results": {"notes": ["HSE06 with spin–orbit coupling wasn't run, since so plain a metal would have no gap with it either."]}, "run_times": {"this_property": ["HSE06 single point with band energies (5 atoms, 144 k-points, bands at 6 k-points): 79 s on 16 vCPUs (Intel Xeon).", "HSE06 single point (5 atoms, 144 k-points): 16 s on 16 vCPUs (AMD EPYC).", "Together these used 25 vCPU-minutes."]}}